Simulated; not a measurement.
{"formula": "CsPbI3", "space_group": "Pnma", "property": "the gap's shift by zero-point motion and by warming, and its slope", "method": {"name": "the gap with temperature, starting from the crystal as relaxed in r²SCAN+rVV10", "program": "ABINIT 10.8.3; the learned potential PET-OMAD", "settings": {"functional": "PBEsol"}, "run_in": "PBEsol", "in_general": "Second-order perturbation theory (Allen, Heine and Cardona, non-adiabatic) shifts the ground state's band edges by PBEsol's or r²SCAN's harmonic phonons, corrected for long polar waves. Thermal expansion comes from a learned potential, which relaxes the crystal itself, and its effect from the ground state's method. Anharmonicity, spin–orbit coupling and excitons are omitted. PBE's zero-point shifts mostly lie within 25% of measured ones (Miglio and others, 2020), and slopes are usually too gentle. A run that names no functional takes r²SCAN where the tool allows that for the crystal, and otherwise PBEsol. In our tests on 15 crystals, r²SCAN's zero-point shifts were 40% over measured ones at the median. PBEsol's shifts are ABINIT's or Quantum ESPRESSO 7.5's, with our own pseudopotentials. r²SCAN's are VASP's, from displaced supercells. Our scripts join the sums and work out α, the expansion, supercells' force constants and, outside ABINIT, the longest waves.", "caveats": ["Two forms have this group. This is the black perovskite, and the yellow form is calculated apart."]}, "caution": "Some of these results are doubtful; see the notes after them.", "values": {"zero-point_shift_of_the_gap_in_meV": null, "shift_of_the_gap_at_300_K_from_the_static_crystal's_in_meV": null, "change_of_the_gap_with_temperature_near_300_K_in_meV/K": null, "change_of_the_gap_with_temperature_near_300_K_at_a_fixed_lattice_in_meV/K": null, "zero-point_shift_of_the_gap_at_a_fixed_lattice_in_meV": null, "shift_of_the_gap_at_300_K_at_a_fixed_lattice_in_meV": null, "band_gap_at_300_K_in_eV": null, "Fröhlich_coupling_α_of_the_more_strongly_coupled_carrier": null, "electronic_permittivity_in_PBEsol": null, "static_permittivity_in_PBEsol": null, "mean_energy_of_the_polar_phonons_in_PBEsol_in_meV": null}, "structure": {"cell": {"a": 9.057, "b": 12.462, "c": 8.275}, "sites": [["Cs", "4c", 0.09, 0.25, 0.4608], ["Pb", "4a", 0, 0, 0], ["I", "4c", 0.4975, 0.25, 0.5826], ["I", "8d", 0.1898, 0.5392, 0.6788]], "relaxed_in": "r²SCAN+rVV10", "starting_structure": "a measured one from the Crystallography Open Database"}, "notes_on_the_results": {"notes": ["The gap with temperature, by the non-adiabatic theory of Allen, Heine and Cardona in ABINIT, with PBEsol's electrons and harmonic phonons in the ground state's own cell: not settled. With harmonic phonons, Cs would move by over 0.25 Å along each axis at 300 K, which is too far for this theory. What was calculated follows, but may be far off, and counts as no value. Relaxed again in PBEsol, the atoms move by up to 0.10 Å. Between the ground state's band edges PBEsol has a gap of 1.63 eV.", "At a fixed lattice, zero-point motion moves the valence edge (at Γ) by +34 meV and the conduction edge (at Γ) by −42, and so the gap by −76. At 300 K these are −47, −39 and +8 meV.", "For comparison, the long-range field of polar phonons alone would bind a hole by 29 meV (α = 2.3, with ⟨√m⟩² = 0.24 electron masses), and an electron by 33 meV (α = 2.6, with ⟨√m⟩² = 0.3 electron masses). That is Fröhlich's αħω, with ε∞ = 5.2, ε₀ = 20.8 and a mean polar phonon of 13 meV.", "The phonons' mean energy is 6 meV. The atoms' root mean square displacements along one axis at 0 and 300 K are, in pm: I 5.8 and 22.9; Cs 6.2 and 25.5; Pb 4.3 and 16.2.", "The thermal expansion is left out, since in the learned potential PET-OMAD, which relaxes the structure in place of DFT, some modes change so steeply with strain that the approximation fails by 300 K, as it does near a soft mode or in a very anharmonic crystal. Taken at face value it gives a mean linear coefficient of 19.6 × 10⁻⁶/K.", "Without the expansion there are no totals. At a fixed lattice, the gap changes by +0.236 meV/K near 300 K. None of these shifts is settled.", "The phonons were calculated on one mesh, 2×2×2, and interpolated to 8×8×12, with ABINIT's correction for longer polar waves. Halving the finer mesh moves the shifts at 0 and 300 K by 46 and 18 meV, and the slope by 0.12 meV/K, so they are rough. The sum's broadening, of 20 meV, makes the polar phonons' part of the slope a tenth or two too steep. I and Cs move so far that anharmonicity, which is left out, probably matters at 300 K. Spin–orbit coupling is left out, which with I and Pb can change an edge and its shift."]}, "run_times": {"this_calculation": ["ABINIT, PBEsol DFPT Allen–Heine–Cardona gap renormalisation with its ground state, relaxation and phonons (20 atoms, 16 k-points, 2×2×2 q-mesh, 768-point interpolated q-mesh): 2.4 h on 60 vCPUs (Intel Xeon).", "The learned potential PET-OMAD, relaxation, and quasi-harmonic phonons in supercells (20-atom unit cell): 2.5 min on 4 vCPUs (Intel Xeon).", "Together these used 143 vCPU-hours."]}}